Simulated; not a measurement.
{"formula": "K3Sc3TiS8", "space_group": "R-3m", "property": "orbital make-up of the electronic states", "method": {"name": "r²SCAN, with Löwdin's projections of the states", "program": "our DFT code", "known_error": "In our tests on 61 crystals, our DFT code and VASP agreed within 0.05 eV on a centre and 1 point on a share nine times in ten, but another choice of orbitals often changes a share by 10 to 60% of itself, and typically moves a centre by 0.1 eV, or by 0.3 for an early metal's d and 0.7 for a metal's p."}, "notes": ["Our DFT code projects the states on free atoms' orbitals, made orthogonal by Löwdin's method, and our own script averages over energy, so counts and shares are approximate.", "A shell's centre is the mean energy of the middle 80% of its filled states, over all its element's atoms, and its marks are the means around their 10% and 90% points. Its count includes its share of the bonds, so a formally empty shell has one too.", "Energies are from the valence-band top, and states are counted down to −17 eV. A shell may have gaps between its marks, so its centre is a mean and needn't be a level. Weight in a distant band can pull a mark far out, and the centre too.", "The shares of the highest filled and the lowest empty state are means over any states that are degenerate with them. Those within 0.3 eV can differ, since a flatter band nearby can outweigh that state.", "The rest of the states lies in shells that aren't named, such as most elements' outer s, or in no orbital, as between the atoms. Most metals' empty p shells aren't projected on, so their neighbours' counts and shares take in part of that weight.", "The d shell of Sc is wide enough to take in part of the neighbours' states, so its weight in the filled states can be too high.", "The remaining notes are on the crystal's structure and ground state.", "The gap in r²SCAN is typically 20 to 30% too narrow, by our tests."], "values": {"filled_shells": {"K 3p": {"electrons_per_atom": 6.0, "centre_eV": -13.38, "lower_mark_eV": -13.6, "upper_mark_eV": -13.0}, "Sc 3d": {"electrons_per_atom": 1.6, "centre_eV": null, "lower_mark_eV": null, "upper_mark_eV": -1.3}, "Ti 3d": {"electrons_per_atom": 2.5, "centre_eV": null, "lower_mark_eV": null, "upper_mark_eV": -1.7}, "S 3p": {"electrons_per_atom": 4.9, "centre_eV": -2.07, "lower_mark_eV": -3.4, "upper_mark_eV": -0.8}}, "shares_within_0.3_eV_of_the_valence_band_top_percent": {"S 3p": 94, "Sc 3d": 3, "Ti 3d": 1, "the rest": 2}, "shares_within_0.3_eV_of_the_conduction_band_bottom_percent": {"Ti 3d": 75, "S 3p": 11, "Sc 3d": 10, "the rest": 5}, "shares_of_the_highest_filled_state_percent": {"S 3p": 99, "the rest": 1}, "shares_of_the_lowest_empty_state_percent": {"Ti 3d": 67, "Sc 3d": 18, "S 3p": 9, "the rest": 6}}, "structure": {"cell": {"a": 7.452, "c": 22.243}, "sites": [["K", "9d", 0.5, 0, 0.5], ["Sc", "9e", 0.5, 0, 0], ["Ti", "3a", 0, 0, 0], ["S", "6c", 0, 0, 0.2693], ["S", "18h", 0.1597, 0.8403, 0.0619]], "relaxed_in": "r²SCAN", "starting_structure": "a calculated one from the Alexandria database"}, "ground_state": {"method": "r²SCAN", "program": "our DFT code", "energy_above_hull_meV_per_atom": 4, "magnetic_order": "none"}, "notes_on_the_results": {"notes": ["Part of Sc 3d lies far down, among the s bands, which pull its lower mark down to −9.1 eV, and can pull its centre too, which comes out at −2.64 eV, so neither is given as a value.", "Part of Ti 3d lies far down, among the s bands, which pull its lower mark down to −6.8 eV, and can pull its centre too, which comes out at −2.63 eV, so neither is given as a value.", "The highest energy at which K 3p holds most of the states is −13.23 eV, and the next band begins 0.35 eV above that."]}, "run_times": {"this_property": ["Our DFT code, r²SCAN single point with density of states (15 atoms, 4×4×4 k-mesh, 9×9×9 k-mesh for the density of states): 24 s on 16 vCPUs (Intel Xeon)."]}}